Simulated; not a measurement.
{"material": "amorphous Sc₀.₇Si₀.₃O₁.₄₁N₀.₁₆ on GaN", "family": "amorphous insulators on GaN and silicon carbide", "design": {"channel": "GaN", "host": "Sc", "guest": "Si", "share": 0.3, "nitrogen": 0.1}, "what": "one periodic stack of amorphous Sc₀.₇Si₀.₃O₁.₄₁N₀.₁₆ and GaN(0001), with two interfaces", "formula": "Ga120Sc32H18N128O73Si14", "method": "Quenched from the melt with the learned potential PET-MAD, and partly relaxed in r²SCAN with the channel's inner planes held. The barriers use this stack's line-up, HSE06 edges for the channel, and dielectric-dependent PBE0 edges for the vibrating glass. The channel is two mirrored halves, whose backs are capped with hydrogen and face each other across a gap.", "check_against_measurements": {"summary": "Barriers for holes were compared with 18 photoemission values from three groups, mostly of simple oxides on GaN. A change of insulator within one group's values was 0.63 eV off, against 1.03 eV for predicting no change, but among the metal oxides alone it was hardly better than predicting no change. Barriers for electrons failed the same check (1.6 eV off, no better than no change), and oxynitrides, the interface's own dipole and the other properties are unchecked.", "properties": {"barrier for holes": {"bar": "missed, with an error in a change of 0.63 eV, where 0.5 was allowed and predicting no change gives 1.03", "least_change_taken_as_resolved": "0.65 eV"}}, "failed": {"barrier for electrons": "an error in a change of 1.63 eV, against a bar of 0.50 and 1.60 for predicting no change"}}, "known_limit": "Against 12 measured cases on GaN and SiC, ten of this method's conduction edges were within about 0.8 eV, as often high as low. MgO's was about 3 eV too low, and that of an oxide of Al and Ti 1.5 eV too high. So a change in the barrier for electrons between insulators was no better than predicting none.", "caveats": ["By our own rule, a cell is partly crystallised if its cations' strongest Bragg peak is over half a perfect crystal's. Glassy ones have 0.15 to 0.4 of it, and some lie between.", "The hybrid's gaps of these glasses can miss those of real films by about 2 eV either way. Silica's is 9.9 eV against a measured 8.9 (Afanas'ev and Stesmans, 2000), and MgO's barriers on GaN are 2.3 eV for holes and 0.1 for electrons, against a measured 1.2 and 2.8 (Supardan and colleagues, 2019)."], "quench_ps": 13.8, "partly_crystallised": false, "strongest_bragg_peak_of_the_cations": 0.219, "barriers_ev": {"electrons": 2.747, "holes": -0.008}, "r2scan_gap_at_one_k_point_ev": 0.912, "largest_force_left_ev_angstrom": 0.128, "structure_from_learned_potential": {"lattice_angstrom": [[9.567, 5.524, 0.0], [-9.567, 5.524, 0.0], [0.0, 0.0, 46.741]], "sites_fractional": [["Ga", 0.9975, 0.4984, 0.6], ["Ga", 0.1611, 0.8277, 0.5979], ["Ga", 0.9992, 0.9912, 0.601], ["Ga", 0.168, 0.3323, 0.5933], ["Ga", 0.3285, 0.665, 0.6015], ["Ga", 0.3417, 0.1672, 0.6006], ["Ga", 0.5033, 0.5008, 0.6027], ["Ga", 0.6623, 0.8272, 0.6005], ["Ga", 0.4983, 0.9972, 0.5978], ["Ga", 0.6665, 0.3315, 0.5981], ["Ga", 0.8276, 0.6654, 0.5996], ["Ga", 0.8325, 0.1638, 0.598], ["N", 0.1623, 0.661, 0.5859], ["N", 0.3291, 0.9959, 0.586], ["N", 0.1682, 0.1629, 0.5888], ["N", 0.3345, 0.5002, 0.5873], ["N", 0.4966, 0.8292, 0.5863], ["N", 0.5022, 0.3356, 0.586], ["N", 0.6641, 0.6651, 0.5856], ["N", 0.8348, 0.9973, 0.5874], ["N", 0.6669, 0.165, 0.585], ["N", 0.832, 0.4994, 0.5868], ["N", 0.9958, 0.8298, 0.5849], ["N", 0.0008, 0.3329, 0.5858], ["Ga", 0.1665, 0.6659, 0.5444], ["Ga", 0.3327, 0.9993, 0.5443], ["Ga", 0.1668, 0.164, 0.5444], ["Ga", 0.3362, 0.5026, 0.5446], ["Ga", 0.4998, 0.8326, 0.5447], ["Ga", 0.5005, 0.3346, 0.5446], ["Ga", 0.6663, 0.6665, 0.5446], ["Ga", 0.8332, 0.9986, 0.545], ["Ga", 0.6664, 0.1665, 0.5437], ["Ga", 0.8333, 0.5006, 0.5445], ["Ga", 0.999, 0.8325, 0.544], ["Ga", 0.999, 0.3339, 0.5435], ["N", 0.0, 0.5, 0.531], ["N", 0.1667, 0.8333, 0.531], ["N", 0.0, 0.0, 0.531], ["N", 0.1667, 0.3333, 0.531], ["N", 0.3333, 0.6667, 0.531], ["N", 0.3333, 0.1667, 0.531], ["N", 0.5, 0.5, 0.531], ["N", 0.6667, 0.8333, 0.531], ["N", 0.5, 0.0, 0.531], ["N", 0.6667, 0.3333, 0.531], ["N", 0.8333, 0.6667, 0.531], ["N", 0.8333, 0.1667, 0.531], ["Ga", 0.0, 0.5, 0.4891], ["Ga", 0.1667, 0.8333, 0.4891], ["Ga", 0.0, 0.0, 0.4891], ["Ga", 0.1667, 0.3333, 0.4891], ["Ga", 0.3333, 0.6667, 0.4891], ["Ga", 0.3333, 0.1667, 0.4891], ["Ga", 0.5, 0.5, 0.4891], ["Ga", 0.6667, 0.8333, 0.4891], ["Ga", 0.5, 0.0, 0.4891], ["Ga", 0.6667, 0.3333, 0.4891], ["Ga", 0.8333, 0.6667, 0.4891], ["Ga", 0.8333, 0.1667, 0.4891], ["N", 0.1667, 0.6667, 0.4754], ["N", 0.3333, 1.0, 0.4754], ["N", 0.1667, 0.1667, 0.4754], ["N", 0.3333, 0.5, 0.4754], ["N", 0.5, 0.8333, 0.4754], ["N", 0.5, 0.3333, 0.4754], ["N", 0.6667, 0.6667, 0.4754], ["N", 0.8333, 1.0, 0.4754], ["N", 0.6667, 0.1667, 0.4754], ["N", 0.8333, 0.5, 0.4754], ["N", 0.0, 0.8333, 0.4754], ["N", 1.0, 0.3333, 0.4754], ["Ga", 0.1667, 0.6667, 0.4336], ["Ga", 0.3333, 1.0, 0.4336], ["Ga", 0.1667, 0.1667, 0.4336], ["Ga", 0.3333, 0.5, 0.4336], ["Ga", 0.5, 0.8333, 0.4336], ["Ga", 0.5, 0.3333, 0.4336], ["Ga", 0.6667, 0.6667, 0.4336], ["Ga", 0.8333, 1.0, 0.4336], ["Ga", 0.6667, 0.1667, 0.4336], ["Ga", 0.8333, 0.5, 0.4336], ["Ga", 0.0, 0.8333, 0.4336], ["Ga", 1.0, 0.3333, 0.4336], ["N", 0.0, 0.5, 0.4199], ["N", 0.1667, 0.8333, 0.4199], ["N", 0.0, 0.0, 0.4199], ["N", 0.1667, 0.3333, 0.4199], ["N", 0.3333, 0.6667, 0.4199], ["N", 0.3333, 0.1667, 0.4199], ["N", 0.5, 0.5, 0.4199], ["N", 0.6667, 0.8333, 0.4199], ["N", 0.5, 0.0, 0.4199], ["N", 0.6667, 0.3333, 0.4199], ["N", 0.8333, 0.6667, 0.4199], ["N", 0.8333, 0.1667, 0.4199], ["Ga", 0.0, 0.5, 0.378], ["Ga", 0.1667, 0.8333, 0.378], ["Ga", 0.0, 0.0, 0.378], ["Ga", 0.1667, 0.3333, 0.378], ["Ga", 0.3333, 0.6667, 0.378], ["Ga", 0.3333, 0.1667, 0.378], ["Ga", 0.5, 0.5, 0.378], ["Ga", 0.6667, 0.8333, 0.378], ["Ga", 0.5, 0.0, 0.378], ["Ga", 0.6667, 0.3333, 0.378], ["Ga", 0.8333, 0.6667, 0.378], ["Ga", 0.8333, 0.1667, 0.378], ["N", 0.1667, 0.6667, 0.3643], ["N", 0.3333, 1.0, 0.3643], ["N", 0.1667, 0.1667, 0.3643], ["N", 0.3333, 0.5, 0.3643], ["N", 0.5, 0.8333, 0.3643], ["N", 0.5, 0.3333, 0.3643], ["N", 0.6667, 0.6667, 0.3643], ["N", 0.8333, 1.0, 0.3643], ["N", 0.6667, 0.1667, 0.3643], ["N", 0.8333, 0.5, 0.3643], ["N", 0.0, 0.8333, 0.3643], ["N", 1.0, 0.3333, 0.3643], ["H", 0.3333, 1.0, 0.3425], ["H", 0.1667, 0.1667, 0.3425], ["H", 0.3333, 0.5, 0.3425], ["H", 0.5, 0.8333, 0.3425], ["H", 0.6667, 0.6667, 0.3425], ["H", 0.6667, 0.1667, 0.3425], ["H", 0.8333, 0.5, 0.3425], ["H", 0.0, 0.8333, 0.3425], ["H", 1.0, 0.3333, 0.3425], ["Ga", 0.001, 0.4976, 0.0038], ["Ga", 0.1696, 0.8387, 0.0017], ["Ga", 0.0028, 0.0016, 0.9972], ["Ga", 0.1664, 0.3323, 0.9973], ["Ga", 0.3305, 0.6692, 0.9982], ["Ga", 0.333, 0.1695, 0.9988], ["Ga", 0.5043, 0.5024, 0.9992], ["Ga", 0.667, 0.8311, 0.0004], ["Ga", 0.5057, 0.0016, 0.9998], ["Ga", 0.674, 0.3333, 0.0019], ["Ga", 0.8397, 0.669, 0.998], ["Ga", 0.8352, 0.1647, 0.0039], ["N", 0.1679, 0.6691, 0.0137], ["N", 0.3397, 0.0057, 0.0129], ["N", 0.1668, 0.1672, 0.0129], ["N", 0.3342, 0.5025, 0.011], ["N", 0.498, 0.8309, 0.0133], ["N", 0.5033, 0.3338, 0.0129], ["N", 0.6712, 0.6662, 0.0136], ["N", 0.8357, 0.9963, 0.0133], ["N", 0.6681, 0.1656, 0.0153], ["N", 0.8357, 0.5026, 0.0145], ["N", 0.0022, 0.8372, 0.0134], ["N", 0.0038, 0.3323, 0.0157], ["Ga", 0.1678, 0.6675, 0.0559], ["Ga", 0.335, 0.0018, 0.0552], ["Ga", 0.1663, 0.1666, 0.0548], ["Ga", 0.3331, 0.5001, 0.0543], ["Ga", 0.4995, 0.8327, 0.0552], ["Ga", 0.5, 0.3333, 0.0551], ["Ga", 0.6676, 0.6663, 0.0552], ["Ga", 0.8343, 0.9986, 0.0555], ["Ga", 0.6663, 0.1664, 0.0565], ["Ga", 0.8333, 0.5011, 0.056], ["Ga", 0.9996, 0.834, 0.0552], ["Ga", 0.0015, 0.3332, 0.0565], ["N", 0.0, 0.5, 0.0693], ["N", 0.1667, 0.8333, 0.0693], ["N", 0.0, 0.0, 0.0693], ["N", 0.1667, 0.3333, 0.0693], ["N", 0.3333, 0.6667, 0.0693], ["N", 0.3333, 0.1667, 0.0693], ["N", 0.5, 0.5, 0.0693], ["N", 0.6667, 0.8333, 0.0693], ["N", 0.5, 0.0, 0.0693], ["N", 0.6667, 0.3333, 0.0693], ["N", 0.8333, 0.6667, 0.0693], ["N", 0.8333, 0.1667, 0.0693], ["Ga", 0.0, 0.5, 0.1111], ["Ga", 0.1667, 0.8333, 0.1111], ["Ga", 0.0, 0.0, 0.1111], ["Ga", 0.1667, 0.3333, 0.1111], ["Ga", 0.3333, 0.6667, 0.1111], ["Ga", 0.3333, 0.1667, 0.1111], ["Ga", 0.5, 0.5, 0.1111], ["Ga", 0.6667, 0.8333, 0.1111], ["Ga", 0.5, 0.0, 0.1111], ["Ga", 0.6667, 0.3333, 0.1111], ["Ga", 0.8333, 0.6667, 0.1111], ["Ga", 0.8333, 0.1667, 0.1111], ["N", 0.1667, 0.6667, 0.1248], ["N", 0.3333, 1.0, 0.1248], ["N", 0.1667, 0.1667, 0.1248], ["N", 0.3333, 0.5, 0.1248], ["N", 0.5, 0.8333, 0.1248], ["N", 0.5, 0.3333, 0.1248], ["N", 0.6667, 0.6667, 0.1248], ["N", 0.8333, 1.0, 0.1248], ["N", 0.6667, 0.1667, 0.1248], ["N", 0.8333, 0.5, 0.1248], ["N", 0.0, 0.8333, 0.1248], ["N", 1.0, 0.3333, 0.1248], ["Ga", 0.1667, 0.6667, 0.1667], ["Ga", 0.3333, 1.0, 0.1667], ["Ga", 0.1667, 0.1667, 0.1667], ["Ga", 0.3333, 0.5, 0.1667], ["Ga", 0.5, 0.8333, 0.1667], ["Ga", 0.5, 0.3333, 0.1667], ["Ga", 0.6667, 0.6667, 0.1667], ["Ga", 0.8333, 1.0, 0.1667], ["Ga", 0.6667, 0.1667, 0.1667], ["Ga", 0.8333, 0.5, 0.1667], ["Ga", 0.0, 0.8333, 0.1667], ["Ga", 1.0, 0.3333, 0.1667], ["N", 0.0, 0.5, 0.1804], ["N", 0.1667, 0.8333, 0.1804], ["N", 0.0, 0.0, 0.1804], ["N", 0.1667, 0.3333, 0.1804], ["N", 0.3333, 0.6667, 0.1804], ["N", 0.3333, 0.1667, 0.1804], ["N", 0.5, 0.5, 0.1804], ["N", 0.6667, 0.8333, 0.1804], ["N", 0.5, 0.0, 0.1804], ["N", 0.6667, 0.3333, 0.1804], ["N", 0.8333, 0.6667, 0.1804], ["N", 0.8333, 0.1667, 0.1804], ["Ga", 0.0, 0.5, 0.2223], ["Ga", 0.1667, 0.8333, 0.2223], ["Ga", 0.0, 0.0, 0.2223], ["Ga", 0.1667, 0.3333, 0.2223], ["Ga", 0.3333, 0.6667, 0.2223], ["Ga", 0.3333, 0.1667, 0.2223], ["Ga", 0.5, 0.5, 0.2223], ["Ga", 0.6667, 0.8333, 0.2223], ["Ga", 0.5, 0.0, 0.2223], ["Ga", 0.6667, 0.3333, 0.2223], ["Ga", 0.8333, 0.6667, 0.2223], ["Ga", 0.8333, 0.1667, 0.2223], ["N", 0.1667, 0.6667, 0.236], ["N", 0.3333, 1.0, 0.236], ["N", 0.1667, 0.1667, 0.236], ["N", 0.3333, 0.5, 0.236], ["N", 0.5, 0.8333, 0.236], ["N", 0.5, 0.3333, 0.236], ["N", 0.6667, 0.6667, 0.236], ["N", 0.8333, 1.0, 0.236], ["N", 0.6667, 0.1667, 0.236], ["N", 0.8333, 0.5, 0.236], ["N", 0.0, 0.8333, 0.236], ["N", 1.0, 0.3333, 0.236], ["H", 0.3333, 1.0, 0.2578], ["H", 0.1667, 0.1667, 0.2578], ["H", 0.3333, 0.5, 0.2578], ["H", 0.5, 0.8333, 0.2578], ["H", 0.6667, 0.6667, 0.2578], ["H", 0.6667, 0.1667, 0.2578], ["H", 0.8333, 0.5, 0.2578], ["H", 0.0, 0.8333, 0.2578], ["H", 1.0, 0.3333, 0.2578], ["O", 0.5869, 0.3502, 0.8035], ["N", 0.2761, 0.9621, 0.7486], ["O", 0.1858, 0.332, 0.7174], ["O", 0.3055, 0.6794, 0.6395], ["Sc", 0.0894, 0.9176, 0.761], ["O", 0.8484, 0.7884, 0.9043], ["N", 0.5675, 0.1466, 0.7683], ["O", 0.0527, 0.266, 0.8374], ["Sc", 0.9407, 0.0571, 0.8248], ["O", 0.5214, 0.1566, 0.6854], ["O", 0.2187, 0.0159, 0.9084], ["O", 0.0847, 0.5298, 0.7012], ["O", 0.5294, 0.5012, 0.9597], ["O", 0.8121, 0.8413, 0.69], ["Sc", 0.7433, 0.8839, 0.8894], ["Si", 0.1852, 0.9894, 0.8234], ["Si", 0.113, 0.582, 0.7351], ["Sc", 0.1495, 0.671, 0.6671], ["Sc", 0.5281, 0.331, 0.9438], ["Sc", 0.9874, 0.3015, 0.7126], ["Sc", 0.6983, 0.0466, 0.7732], ["O", 0.5029, 0.5922, 0.7484], ["Sc", 0.8296, 0.9948, 0.6632], ["O", 0.7307, 0.5687, 0.7569], ["Sc", 0.3328, 0.9956, 0.7062], ["O", 0.8198, 0.1462, 0.7365], ["O", 0.684, 0.8754, 0.7488], ["O", 0.579, 0.7257, 0.9095], ["Si", 0.6313, 0.3261, 0.8897], ["O", 0.6868, 0.7456, 0.8548], ["Si", 0.2219, 0.205, 0.7243], ["O", 0.8454, 0.18, 0.9644], ["O", 0.5448, 0.0044, 0.9611], ["Sc", 0.2909, 0.4629, 0.7519], ["N", 0.1307, 0.315, 0.9573], ["Sc", 0.4829, 0.8359, 0.6631], ["O", 0.0516, 0.4915, 0.8718], ["O", 0.6244, 0.1577, 0.8247], ["O", 0.5475, 0.8754, 0.8418], ["Sc", 0.6971, 0.7233, 0.77], ["O", 0.7431, 0.2818, 0.8745], ["O", 0.3545, 0.3071, 0.7458], ["Sc", 0.6605, 0.1196, 0.7093], ["O", 0.4495, 0.8865, 0.7849], ["O", 0.3508, 0.8769, 0.9179], ["Sc", 0.5192, 0.8337, 0.935], ["O", 0.1592, 0.8333, 0.8335], ["O", 0.907, 0.3167, 0.9209], ["N", 0.3514, 0.0635, 0.8109], ["O", 0.8511, 0.1875, 0.6375], ["O", 0.0048, 0.7546, 0.6835], ["O", 0.3348, 0.2026, 0.9592], ["Si", 0.4305, 0.9823, 0.7593], ["Sc", 0.8652, 0.669, 0.7199], ["O", 0.1453, 0.079, 0.8457], ["Sc", 0.0168, 0.8427, 0.9334], ["O", 0.4991, 0.7026, 0.6896], ["O", 0.4005, 0.1846, 0.6375], ["O", 0.6814, 0.2953, 0.6396], ["Sc", 0.3669, 0.8801, 0.8256], ["Sc", 0.5626, 0.4467, 0.7366], ["O", 0.5902, 0.389, 0.862], ["O", 0.0225, 0.0016, 0.9564], ["O", 0.0559, 0.9591, 0.8008], ["N", 0.4943, 0.9548, 0.7279], ["Sc", 0.0537, 0.6113, 0.8421], ["Si", 0.9854, 0.3213, 0.9514], ["O", 0.8303, 0.3032, 0.6862], ["O", 0.1852, 0.8564, 0.962], ["Sc", 0.6299, 0.0668, 0.863], ["O", 0.7424, 0.8731, 0.8055], ["Sc", 0.7358, 0.388, 0.8311], ["O", 0.8284, 0.6836, 0.6393], ["Sc", 0.8748, 0.9824, 0.7246], ["Sc", 0.0218, 0.3519, 0.7974], ["O", 0.857, 0.589, 0.8489], ["Sc", 0.4885, 0.7663, 0.7286], ["Si", 0.3654, 0.0208, 0.9003], ["O", 0.5087, 0.0193, 0.6372], ["O", 0.6718, 0.541, 0.7011], ["Si", 0.6182, 0.7895, 0.8288], ["O", 0.6536, 0.8299, 0.6394], ["O", 0.3092, 0.8348, 0.6819], ["O", 0.3144, 0.7031, 0.9566], ["O", 0.8886, 0.8232, 0.746], ["O", 0.4125, 0.9931, 0.8685], ["O", 0.994, 0.4656, 0.9645], ["O", 0.9648, 0.4655, 0.6399], ["Sc", 0.6822, 0.6667, 0.9388], ["O", 0.3386, 0.4691, 0.8475], ["O", 0.6559, 0.0012, 0.9075], ["Si", 0.2266, 0.7682, 0.9402], ["O", 0.6891, 0.3248, 0.9615], ["O", 0.9558, 0.1281, 0.6922], ["O", 0.5001, 0.6563, 0.8103], ["O", 0.0789, 0.6832, 0.9229], ["O", 0.1169, 0.2441, 0.8962], ["O", 0.2625, 0.6555, 0.8266], ["Si", 0.8384, 0.3165, 0.6524], ["Sc", 0.636, 0.6535, 0.6694], ["N", 0.6968, 0.4708, 0.9119], ["N", 0.8612, 0.6739, 0.9576], ["Si", 0.5194, 0.1818, 0.8009], ["O", 0.9914, 0.9546, 0.641], ["O", 0.2635, 0.1329, 0.6998], ["O", 0.0516, 0.4293, 0.7527], ["O", 0.0359, 0.6708, 0.7411], ["O", 0.2446, 0.4526, 0.7942], ["O", 0.2811, 0.6425, 0.7405], ["Si", 0.3332, 0.5573, 0.8211], ["Sc", 0.6848, 0.1535, 0.9369], ["O", 0.1069, 0.7921, 0.6358], ["Sc", 0.8799, 0.52, 0.9368], ["Sc", 0.2147, 0.275, 0.8593], ["Sc", 0.1664, 0.1756, 0.9347], ["O", 0.8904, 0.1481, 0.7929], ["O", 0.6651, 0.9953, 0.6811], ["Si", 0.519, 0.1613, 0.6514], ["Si", 0.9791, 0.8043, 0.6524], ["Sc", 0.9658, 0.2998, 0.8791], ["O", 0.6519, 0.809, 0.9613], ["Sc", 0.7299, 0.6036, 0.8742], ["N", 0.5142, 0.1833, 0.9099], ["O", 0.9343, 0.4481, 0.8144], ["O", 0.5214, 0.5191, 0.6402], ["O", 0.0835, 0.0842, 0.7416], ["O", 0.8185, 0.0518, 0.8603]]}, "structure_after_r2scan": {"lattice_angstrom": [[9.567, 5.524, 0.0], [-9.567, 5.524, 0.0], [0.0, 0.0, 46.741]], "sites_fractional": [["Ga", 0.9945, 0.497, 0.6007], ["Ga", 0.1584, 0.8264, 0.5988], ["Ga", 0.9961, 0.9898, 0.6018], ["Ga", 0.1661, 0.3319, 0.5942], ["Ga", 0.3262, 0.6641, 0.6021], ["Ga", 0.3382, 0.1656, 0.6008], ["Ga", 0.5021, 0.5005, 0.604], ["Ga", 0.6597, 0.8261, 0.6016], ["Ga", 0.4958, 0.996, 0.5986], ["Ga", 0.6634, 0.33, 0.5989], ["Ga", 0.8254, 0.6645, 0.6009], ["Ga", 0.8301, 0.1628, 0.5987], ["N", 0.1593, 0.6599, 0.5862], ["N", 0.3268, 0.9943, 0.5862], ["N", 0.1653, 0.1618, 0.5888], ["N", 0.3332, 0.4995, 0.5877], ["N", 0.4947, 0.8288, 0.5866], ["N", 0.5, 0.3345, 0.5864], ["N", 0.6628, 0.6648, 0.5862], ["N", 0.8325, 0.9966, 0.5877], ["N", 0.6647, 0.1642, 0.5854], ["N", 0.829, 0.4981, 0.5872], ["N", 0.9934, 0.8288, 0.5853], ["N", 0.9986, 0.3319, 0.5861], ["Ga", 0.1661, 0.6658, 0.5448], ["Ga", 0.3323, 0.999, 0.5447], ["Ga", 0.1664, 0.164, 0.5448], ["Ga", 0.3362, 0.5025, 0.5451], ["Ga", 0.4996, 0.8325, 0.5451], ["Ga", 0.5005, 0.3348, 0.545], ["Ga", 0.6663, 0.6665, 0.5452], ["Ga", 0.8328, 0.9984, 0.5455], ["Ga", 0.666, 0.1664, 0.5441], ["Ga", 0.8328, 0.5007, 0.545], ["Ga", 0.9986, 0.8323, 0.5445], ["Ga", 0.9989, 0.3338, 0.5439], ["N", 0.0, 0.5, 0.531], ["N", 0.1667, 0.8333, 0.531], ["N", 0.0, 0.0, 0.531], ["N", 0.1667, 0.3333, 0.531], ["N", 0.3333, 0.6667, 0.531], ["N", 0.3333, 0.1667, 0.531], ["N", 0.5, 0.5, 0.531], ["N", 0.6667, 0.8333, 0.531], ["N", 0.5, 0.0, 0.531], ["N", 0.6667, 0.3333, 0.531], ["N", 0.8333, 0.6667, 0.531], ["N", 0.8333, 0.1667, 0.531], ["Ga", 0.0, 0.5, 0.4891], ["Ga", 0.1667, 0.8333, 0.4891], ["Ga", 0.0, 0.0, 0.4891], ["Ga", 0.1667, 0.3333, 0.4891], ["Ga", 0.3333, 0.6667, 0.4891], ["Ga", 0.3333, 0.1667, 0.4891], ["Ga", 0.5, 0.5, 0.4891], ["Ga", 0.6667, 0.8333, 0.4891], ["Ga", 0.5, 0.0, 0.4891], ["Ga", 0.6667, 0.3333, 0.4891], ["Ga", 0.8333, 0.6667, 0.4891], ["Ga", 0.8333, 0.1667, 0.4891], ["N", 0.1667, 0.6667, 0.4754], ["N", 0.3333, 1.0, 0.4754], ["N", 0.1667, 0.1667, 0.4754], ["N", 0.3333, 0.5, 0.4754], ["N", 0.5, 0.8333, 0.4754], ["N", 0.5, 0.3333, 0.4754], ["N", 0.6667, 0.6667, 0.4754], ["N", 0.8333, 1.0, 0.4754], ["N", 0.6667, 0.1667, 0.4754], ["N", 0.8333, 0.5, 0.4754], ["N", 0.0, 0.8333, 0.4754], ["N", 1.0, 0.3333, 0.4754], ["Ga", 0.1667, 0.6667, 0.4336], ["Ga", 0.3333, 1.0, 0.4336], ["Ga", 0.1667, 0.1667, 0.4336], ["Ga", 0.3333, 0.5, 0.4336], ["Ga", 0.5, 0.8333, 0.4336], ["Ga", 0.5, 0.3333, 0.4336], ["Ga", 0.6667, 0.6667, 0.4336], ["Ga", 0.8333, 1.0, 0.4336], ["Ga", 0.6667, 0.1667, 0.4336], ["Ga", 0.8333, 0.5, 0.4336], ["Ga", 0.0, 0.8333, 0.4336], ["Ga", 1.0, 0.3333, 0.4336], ["N", 0.0, 0.5, 0.4199], ["N", 0.1667, 0.8333, 0.4199], ["N", 0.0, 0.0, 0.4199], ["N", 0.1667, 0.3333, 0.4199], ["N", 0.3333, 0.6667, 0.4199], ["N", 0.3333, 0.1667, 0.4199], ["N", 0.5, 0.5, 0.4199], ["N", 0.6667, 0.8333, 0.4199], ["N", 0.5, 0.0, 0.4199], ["N", 0.6667, 0.3333, 0.4199], ["N", 0.8333, 0.6667, 0.4199], ["N", 0.8333, 0.1667, 0.4199], ["Ga", 0.0, 0.5, 0.378], ["Ga", 0.1667, 0.8333, 0.378], ["Ga", 0.0, 0.0, 0.378], ["Ga", 0.1667, 0.3333, 0.378], ["Ga", 0.3333, 0.6667, 0.378], ["Ga", 0.3333, 0.1667, 0.378], ["Ga", 0.5, 0.5, 0.378], ["Ga", 0.6667, 0.8333, 0.378], ["Ga", 0.5, 0.0, 0.378], ["Ga", 0.6667, 0.3333, 0.378], ["Ga", 0.8333, 0.6667, 0.378], ["Ga", 0.8333, 0.1667, 0.378], ["N", 0.1667, 0.6667, 0.3643], ["N", 0.3333, 1.0, 0.3643], ["N", 0.1667, 0.1667, 0.3643], ["N", 0.3333, 0.5, 0.3643], ["N", 0.5, 0.8333, 0.3643], ["N", 0.5, 0.3333, 0.3643], ["N", 0.6667, 0.6667, 0.3643], ["N", 0.8333, 1.0, 0.3643], ["N", 0.6667, 0.1667, 0.3643], ["N", 0.8333, 0.5, 0.3643], ["N", 0.0, 0.8333, 0.3643], ["N", 1.0, 0.3333, 0.3643], ["H", 0.3333, 1.0, 0.3425], ["H", 0.1667, 0.1667, 0.3425], ["H", 0.3333, 0.5, 0.3425], ["H", 0.5, 0.8333, 0.3425], ["H", 0.6667, 0.6667, 0.3425], ["H", 0.6667, 0.1667, 0.3425], ["H", 0.8333, 0.5, 0.3425], ["H", 0.0, 0.8333, 0.3425], ["H", 1.0, 0.3333, 0.3425], ["Ga", 0.0012, 0.4995, 0.0038], ["Ga", 0.1699, 0.8406, 0.0019], ["Ga", 0.0036, 0.0033, 0.9973], ["Ga", 0.1656, 0.3339, 0.9973], ["Ga", 0.3307, 0.6717, 0.9981], ["Ga", 0.3335, 0.1723, 0.9987], ["Ga", 0.5052, 0.5053, 0.9993], ["Ga", 0.6671, 0.8333, 0.0005], ["Ga", 0.5065, 0.004, 0.9999], ["Ga", 0.6739, 0.3354, 0.0018], ["Ga", 0.8405, 0.6714, 0.9979], ["Ga", 0.8354, 0.1671, 0.0036], ["N", 0.1681, 0.6709, 0.0139], ["N", 0.3403, 0.0082, 0.013], ["N", 0.1672, 0.1691, 0.013], ["N", 0.3345, 0.5046, 0.0111], ["N", 0.4982, 0.8329, 0.0134], ["N", 0.5037, 0.3363, 0.0131], ["N", 0.6719, 0.6688, 0.0137], ["N", 0.8364, 0.999, 0.0132], ["N", 0.6691, 0.1681, 0.0154], ["N", 0.8362, 0.5044, 0.0145], ["N", 0.003, 0.8394, 0.0137], ["N", 0.0037, 0.3342, 0.0158], ["Ga", 0.1678, 0.6677, 0.0558], ["Ga", 0.3351, 0.0023, 0.0551], ["Ga", 0.1662, 0.1668, 0.0547], ["Ga", 0.3331, 0.5005, 0.0542], ["Ga", 0.4995, 0.8329, 0.0552], ["Ga", 0.5, 0.3335, 0.055], ["Ga", 0.6678, 0.6666, 0.0551], ["Ga", 0.8345, 0.999, 0.0553], ["Ga", 0.6665, 0.1667, 0.0564], ["Ga", 0.8332, 0.5013, 0.0559], ["Ga", 0.9994, 0.8342, 0.0551], ["Ga", 0.0013, 0.3332, 0.0565], ["N", 0.0, 0.5, 0.0693], ["N", 0.1667, 0.8333, 0.0693], ["N", 0.0, 0.0, 0.0693], ["N", 0.1667, 0.3333, 0.0693], ["N", 0.3333, 0.6667, 0.0693], ["N", 0.3333, 0.1667, 0.0693], ["N", 0.5, 0.5, 0.0693], ["N", 0.6667, 0.8333, 0.0693], ["N", 0.5, 0.0, 0.0693], ["N", 0.6667, 0.3333, 0.0693], ["N", 0.8333, 0.6667, 0.0693], ["N", 0.8333, 0.1667, 0.0693], ["Ga", 0.0, 0.5, 0.1111], ["Ga", 0.1667, 0.8333, 0.1111], ["Ga", 0.0, 0.0, 0.1111], ["Ga", 0.1667, 0.3333, 0.1111], ["Ga", 0.3333, 0.6667, 0.1111], ["Ga", 0.3333, 0.1667, 0.1111], ["Ga", 0.5, 0.5, 0.1111], ["Ga", 0.6667, 0.8333, 0.1111], ["Ga", 0.5, 0.0, 0.1111], ["Ga", 0.6667, 0.3333, 0.1111], ["Ga", 0.8333, 0.6667, 0.1111], ["Ga", 0.8333, 0.1667, 0.1111], ["N", 0.1667, 0.6667, 0.1248], ["N", 0.3333, 1.0, 0.1248], ["N", 0.1667, 0.1667, 0.1248], ["N", 0.3333, 0.5, 0.1248], ["N", 0.5, 0.8333, 0.1248], ["N", 0.5, 0.3333, 0.1248], ["N", 0.6667, 0.6667, 0.1248], ["N", 0.8333, 1.0, 0.1248], ["N", 0.6667, 0.1667, 0.1248], ["N", 0.8333, 0.5, 0.1248], ["N", 0.0, 0.8333, 0.1248], ["N", 1.0, 0.3333, 0.1248], ["Ga", 0.1667, 0.6667, 0.1667], ["Ga", 0.3333, 1.0, 0.1667], ["Ga", 0.1667, 0.1667, 0.1667], ["Ga", 0.3333, 0.5, 0.1667], ["Ga", 0.5, 0.8333, 0.1667], ["Ga", 0.5, 0.3333, 0.1667], ["Ga", 0.6667, 0.6667, 0.1667], ["Ga", 0.8333, 1.0, 0.1667], ["Ga", 0.6667, 0.1667, 0.1667], ["Ga", 0.8333, 0.5, 0.1667], ["Ga", 0.0, 0.8333, 0.1667], ["Ga", 1.0, 0.3333, 0.1667], ["N", 0.0, 0.5, 0.1804], ["N", 0.1667, 0.8333, 0.1804], ["N", 0.0, 0.0, 0.1804], ["N", 0.1667, 0.3333, 0.1804], ["N", 0.3333, 0.6667, 0.1804], ["N", 0.3333, 0.1667, 0.1804], ["N", 0.5, 0.5, 0.1804], ["N", 0.6667, 0.8333, 0.1804], ["N", 0.5, 0.0, 0.1804], ["N", 0.6667, 0.3333, 0.1804], ["N", 0.8333, 0.6667, 0.1804], ["N", 0.8333, 0.1667, 0.1804], ["Ga", 0.0, 0.5, 0.2223], ["Ga", 0.1667, 0.8333, 0.2223], ["Ga", 0.0, 0.0, 0.2223], ["Ga", 0.1667, 0.3333, 0.2223], ["Ga", 0.3333, 0.6667, 0.2223], ["Ga", 0.3333, 0.1667, 0.2223], ["Ga", 0.5, 0.5, 0.2223], ["Ga", 0.6667, 0.8333, 0.2223], ["Ga", 0.5, 0.0, 0.2223], ["Ga", 0.6667, 0.3333, 0.2223], ["Ga", 0.8333, 0.6667, 0.2223], ["Ga", 0.8333, 0.1667, 0.2223], ["N", 0.1667, 0.6667, 0.236], ["N", 0.3333, 1.0, 0.236], ["N", 0.1667, 0.1667, 0.236], ["N", 0.3333, 0.5, 0.236], ["N", 0.5, 0.8333, 0.236], ["N", 0.5, 0.3333, 0.236], ["N", 0.6667, 0.6667, 0.236], ["N", 0.8333, 1.0, 0.236], ["N", 0.6667, 0.1667, 0.236], ["N", 0.8333, 0.5, 0.236], ["N", 0.0, 0.8333, 0.236], ["N", 1.0, 0.3333, 0.236], ["H", 0.3333, 1.0, 0.2578], ["H", 0.1667, 0.1667, 0.2578], ["H", 0.3333, 0.5, 0.2578], ["H", 0.5, 0.8333, 0.2578], ["H", 0.6667, 0.6667, 0.2578], ["H", 0.6667, 0.1667, 0.2578], ["H", 0.8333, 0.5, 0.2578], ["H", 0.0, 0.8333, 0.2578], ["H", 1.0, 0.3333, 0.2578], ["O", 0.5811, 0.3547, 0.8018], ["N", 0.2614, 0.9571, 0.7489], ["O", 0.1895, 0.3427, 0.7156], ["O", 0.3013, 0.6771, 0.6398], ["Sc", 0.1003, 0.962, 0.7659], ["O", 0.8474, 0.7972, 0.9049], ["N", 0.5588, 0.1488, 0.7666], ["O", 0.051, 0.2677, 0.8374], ["Sc", 0.9251, 0.0647, 0.8245], ["O", 0.5082, 0.1524, 0.6858], ["O", 0.216, 0.0178, 0.9104], ["O", 0.0835, 0.5236, 0.7008], ["O", 0.5324, 0.5083, 0.9601], ["O", 0.8074, 0.841, 0.6915], ["Sc", 0.7409, 0.8919, 0.8896], ["Si", 0.1937, 0.0052, 0.8271], ["Si", 0.1089, 0.5742, 0.7347], ["Sc", 0.1434, 0.6664, 0.6675], ["Sc", 0.5284, 0.3385, 0.9435], ["Sc", 0.9839, 0.2997, 0.7126], ["Sc", 0.6895, 0.0509, 0.7731], ["O", 0.5019, 0.5952, 0.7508], ["Sc", 0.8226, 0.993, 0.6645], ["O", 0.7364, 0.5843, 0.7598], ["Sc", 0.3128, 0.9868, 0.7064], ["O", 0.8119, 0.1463, 0.7365], ["O", 0.6806, 0.879, 0.7494], ["O", 0.5789, 0.7326, 0.9099], ["Si", 0.6286, 0.3323, 0.8892], ["O", 0.685, 0.7556, 0.8552], ["Si", 0.2193, 0.2142, 0.7235], ["O", 0.8441, 0.186, 0.9644], ["O", 0.5479, 0.0111, 0.9616], ["Sc", 0.29, 0.4638, 0.7525], ["N", 0.1282, 0.3178, 0.9577], ["Sc", 0.4781, 0.8344, 0.6645], ["O", 0.0471, 0.496, 0.8714], ["O", 0.6164, 0.1618, 0.8237], ["O", 0.5407, 0.8802, 0.8426], ["Sc", 0.6951, 0.7329, 0.7718], ["O", 0.7389, 0.2871, 0.8742], ["O", 0.3543, 0.3109, 0.7449], ["Sc", 0.6488, 0.1204, 0.7104], ["O", 0.4489, 0.8923, 0.7844], ["O", 0.3523, 0.8858, 0.9187], ["Sc", 0.5182, 0.8402, 0.935], ["O", 0.1591, 0.8434, 0.8348], ["O", 0.905, 0.3226, 0.9208], ["N", 0.3453, 0.0656, 0.8088], ["O", 0.8453, 0.1854, 0.6381], ["O", 0.0058, 0.7596, 0.6847], ["O", 0.3355, 0.2109, 0.9596], ["Si", 0.4195, 0.982, 0.7587], ["Sc", 0.8705, 0.68, 0.7235], ["O", 0.191, 0.1014, 0.8526], ["Sc", 0.0174, 0.849, 0.9328], ["O", 0.4977, 0.7027, 0.6908], ["O", 0.392, 0.1808, 0.6378], ["O", 0.6736, 0.2915, 0.6403], ["Sc", 0.3627, 0.8841, 0.8245], ["Sc", 0.5674, 0.4526, 0.7404], ["O", 0.5873, 0.3963, 0.8618], ["O", 0.0239, 0.0059, 0.9569], ["O", 0.0578, 0.9886, 0.8075], ["N", 0.4814, 0.9504, 0.7276], ["Sc", 0.05, 0.6175, 0.8419], ["Si", 0.9843, 0.326, 0.951], ["O", 0.823, 0.3013, 0.6866], ["O", 0.1841, 0.8598, 0.9627], ["Sc", 0.6244, 0.074, 0.8625], ["O", 0.7369, 0.8819, 0.8064], ["Sc", 0.7305, 0.3937, 0.83], ["O", 0.8265, 0.6824, 0.6404], ["Sc", 0.8705, 0.9855, 0.7259], ["Sc", 0.019, 0.358, 0.7974], ["O", 0.8528, 0.5945, 0.8486], ["Sc", 0.4843, 0.7673, 0.7299], ["Si", 0.3632, 0.0276, 0.9005], ["O", 0.5017, 0.0165, 0.6378], ["O", 0.6735, 0.546, 0.7047], ["Si", 0.6123, 0.7959, 0.8295], ["O", 0.6498, 0.8305, 0.6402], ["O", 0.3019, 0.8293, 0.6821], ["O", 0.3144, 0.7094, 0.9571], ["O", 0.9015, 0.8425, 0.7496], ["O", 0.4092, 0.9999, 0.8688], ["O", 0.9928, 0.4698, 0.9646], ["O", 0.9574, 0.4624, 0.6402], ["Sc", 0.6832, 0.6745, 0.9387], ["O", 0.337, 0.4828, 0.8492], ["O", 0.6526, 0.007, 0.9079], ["Si", 0.2272, 0.775, 0.9404], ["O", 0.6866, 0.3295, 0.9617], ["O", 0.9527, 0.1263, 0.6929], ["O", 0.4971, 0.6621, 0.811], ["O", 0.08, 0.6894, 0.923], ["O", 0.1114, 0.2495, 0.8968], ["O", 0.2576, 0.6611, 0.8261], ["Si", 0.8312, 0.3135, 0.6529], ["Sc", 0.6338, 0.6505, 0.6721], ["N", 0.697, 0.4763, 0.9118], ["N", 0.8619, 0.6787, 0.9578], ["Si", 0.5134, 0.1862, 0.7993], ["O", 0.9859, 0.9529, 0.6416], ["O", 0.2442, 0.1242, 0.7003], ["O", 0.0512, 0.4227, 0.7526], ["O", 0.0207, 0.6496, 0.7408], ["O", 0.2432, 0.4559, 0.7951], ["O", 0.2766, 0.6415, 0.7412], ["Si", 0.3296, 0.5634, 0.8216], ["Sc", 0.6837, 0.1603, 0.9366], ["O", 0.1028, 0.791, 0.6364], ["Sc", 0.8808, 0.5253, 0.9364], ["Sc", 0.2156, 0.2859, 0.8602], ["Sc", 0.1651, 0.1801, 0.9346], ["O", 0.8757, 0.1565, 0.794], ["O", 0.6593, 0.9961, 0.6822], ["Si", 0.5101, 0.1574, 0.6519], ["Si", 0.9768, 0.8044, 0.6536], ["Sc", 0.9622, 0.3041, 0.8784], ["O", 0.6503, 0.8133, 0.9617], ["Sc", 0.7265, 0.6097, 0.8737], ["N", 0.5113, 0.1907, 0.9099], ["O", 0.9298, 0.4514, 0.8148], ["O", 0.5222, 0.5185, 0.6414], ["O", 0.0831, 0.1109, 0.7441], ["O", 0.8134, 0.062, 0.861]]}, "definitions": "The barrier for holes is the channel's valence edge less the insulator's, and that for electrons is the insulator's conduction edge less the channel's. By our own rule, the glass's valence edge passes over one filled level for every 20 anions, which in oxides usually puts it 0.2 to 0.7 eV under the highest, and with nitrogen can put it further. Its conduction edge passes over up to as many empty levels that are spread over fewer than ten atoms.", "run_times": ["r²SCAN and HSE06 on the channel's crystal (4 atoms): 11 s on 16 vCPUs (Intel Xeon).", "melt, quench and vibrations of the glass with PET-MAD, 6 runs (113 atoms): 1,718 to 2,060 s each on 4 vCPUs (AMD EPYC).", "r²SCAN relaxation of the glass in the DFT code, 6 runs (113 atoms): 241 to 870 s each on 16 vCPUs (Intel Xeon).", "levels of the glass in the DFT code, once with HSE06 and twice with dielectric-dependent PBE0, 6 runs (113 atoms): 326 to 711 s each on 16 vCPUs (AMD EPYC, Intel Xeon).", "melt and quench of the insulator on the channel with PET-MAD, 10 runs (295 atoms): 1,313 to 1,963 s each on 16 vCPUs (AMD EPYC).", "r²SCAN relaxation of the stack in the DFT code, 10 runs (385 atoms): 329 to 1,426 s each on 16 vCPUs (AMD EPYC, Intel Xeon)."]}